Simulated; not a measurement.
{"formula": "Cu2MnGeTe2S2", "space_group": "Fmm2", "property": "Bader charges", "method": {"name": "r²SCAN, with Bader's analysis of the density", "program": "our DFT code", "known_error": "In our tests on over 100 crystals, our DFT code's and VASP's mean charges of an element differed by 0.01 e in the median, and by about 0.3 e at most, in perchlorates, where our DFT code's match a calculation with all the electrons."}, "notes": ["A Bader charge is not an oxidation state: in a salt it's usually smaller, and in an alloy it also counts how the atoms share the space.", "Our own script averages the atoms' charges, and gives any maximum of the density on a bond between two like atoms of a non-metal or metalloid to those atoms.", "The values leave out spin–orbit coupling.", "The remaining notes are on the crystal's structure and ground state.", "r²SCAN can choose the wrong magnetic order, or give one to a crystal that really has none."], "caution": "The crystal's structure or ground state is in some doubt; see the notes after the results.", "values": {"mean_charges_e": {"Cu": 0.39, "Mn": 1.09, "Ge": 0.85, "Te": -0.44, "S": -0.92}, "mean_basin_volumes_Å3": {"Cu": 15.2, "Mn": 15.3, "Ge": 17.1, "Te": 35.2, "S": 25.2}}, "structure": {"cell": {"a": 8.095, "b": 8.122, "c": 11.183}, "sites": [["Cu", "8b", 0.25, 0.25, 0], ["Mn", "4a", 0, 0, 0.1909], ["Ge", "4a", 0, 0, 0.7198], ["Te", "8c", 0, 0.246, 0.3574], ["S", "8d", 0.2284, 0, 0.5955]], "relaxed_in": "r²SCAN", "starting_structure": "a calculated one from the Open Quantum Materials Database"}, "ground_state": {"method": "r²SCAN", "program": "our DFT code", "energy_above_hull_meV_per_atom": 84, "magnetic_order": "antiferromagnetic"}, "notes_on_the_results": {"notes": ["The remaining notes are on the crystal's structure and ground state.", "Without a U, the gap in r²SCAN of a compound with moments on an open d shell can be several times too narrow."]}, "run_times": {"this_property": ["Our DFT code, r²SCAN single point with Bader charges (16 atoms, 128 k-points, spin-polarised): 2.5 min on 16 vCPUs (AMD EPYC)."]}}